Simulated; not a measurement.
{"formula": "Ag2CdSiSe2S2", "space_group": "C2", "property": "Seebeck coefficient against doping and temperature", "of": {"carriers": "electrons"}, "method": {"name": "Boltzmann equation at a constant relaxation time, on HSE06's bands with spin–orbit coupling, as our own script fitted them to its levels and r²SCAN's", "program": "The DFT code and BoltzTraP2 26.3.1", "known_error": "In our only tests with gaps over 1 eV in r²SCAN, on three oxides and TiCoSb, whose gaps reach 2.2 eV, it fell short of all 14 measured coefficients, typically by a third."}, "notes": ["BoltzTraP2 interpolated the bands from 339 k-points that symmetry leaves distinct, and misses further points near the edges by about 2 meV.", "Each mass is that of one parabolic band with as many electrons and the same conductivity or Seebeck coefficient.", "The values without an axis are for grains of all orientations side by side. In so low a symmetry the axes are the conductivity's principal ones, which are found anew at each doping and temperature.", "While one sign of carrier conducts, the coefficient depends on how the relaxation time changes with energy, and not on its length. The second set of values has scattering in proportion to the density of states, which in doped crystals missed measurements by more, nearly always falling short, and sometimes had the wrong sign.", "The highest power factor is sought among the dopings of 10¹⁷ to 10²¹ per cm³ that give the coefficient the carriers' own sign, and leave the Fermi level within 0.5 eV of the gap.", "Doping only moves the Fermi level in the static crystal's bands, which is crude at 10²¹ per cm³. Phonon drag and polarons are left out, and whether the crystal can be so doped or so heated isn't calculated.", "The remaining notes are on the crystal's structure and ground state.", "r²SCAN puts Cu's and Ag's filled d levels too high, so such a compound's gap is typically 0.6 to 1.1 eV too narrow, and can close."], "caution": "Some of these results are doubtful; see the notes after them.", "values": {"net_doping_per_cm3": [1e+18, 1e+19, 1e+20, 1e+21], "seebeck_coefficient_microvolt_per_K": {"300 K": [-280, -112, -30, null], "600 K": [-371, -185, -59, null], "900 K": [-426, -235, -86, null]}, "seebeck_coefficient_with_scattering_by_density_of_states_microvolt_per_K": {"300 K": [-231, -75, -11, null], "600 K": [-317, -136, -24, null], "900 K": [-369, -179, -40, null]}, "seebeck_coefficient_by_axis_microvolt_per_K": {"best conducting": {"300 K": [-280, -111, -30, null], "600 K": [-371, -184, -59, null], "900 K": [-426, -235, -86, null]}, "second": {"300 K": [-280, -112, -30, null], "600 K": [-371, -185, -59, null], "900 K": [-426, -235, -87, null]}, "third": {"300 K": [-281, -112, -30, null], "600 K": [-371, -185, -59, null], "900 K": [-426, -235, -86, null]}}, "conductivity_over_relaxation_time_1e18_per_ohm_m_s": {"300 K": [0.14, 1.4, 11, null], "600 K": [0.14, 1.3, 11, null], "900 K": [0.13, 1.2, 10, null]}, "conductivity_over_relaxation_time_by_axis_1e18_per_ohm_m_s": {"best conducting": {"300 K": [0.15, 1.5, 12, null], "600 K": [0.14, 1.4, 11, null], "900 K": [0.13, 1.3, 11, null]}, "second": {"300 K": [0.15, 1.4, 11, null], "600 K": [0.14, 1.4, 11, null], "900 K": [0.13, 1.3, 11, null]}, "third": {"300 K": [0.13, 1.2, 9.8, null], "600 K": [0.12, 1.2, 9.6, null], "900 K": [0.11, 1.1, 9.4, null]}}, "undoped_seebeck_coefficient_microvolt_per_K": {"900 K": -693}, "undoped_seebeck_coefficient_with_scattering_by_density_of_states_microvolt_per_K": {"900 K": -940}, "undoped_seebeck_coefficient_by_axis_microvolt_per_K": {"best conducting": {"900 K": -608}, "second": {"900 K": -632}, "third": {"900 K": -886}}, "undoped_conductivity_over_relaxation_time_1e18_per_ohm_m_s": {"900 K": 0.00017}, "undoped_conductivity_over_relaxation_time_by_axis_1e18_per_ohm_m_s": {"best conducting": {"900 K": 0.00019}, "second": {"900 K": 0.00018}, "third": {"900 K": 0.00014}}, "undoped_carriers_of_each_sign_per_cm3": {"900 K": 1100000000000000.0}, "fermi_level_above_the_conduction_band_bottom_eV": {"300 K": [-0.02, 0.08, 0.36, null], "600 K": [-0.09, 0.05, 0.35, null], "900 K": [-0.19, 0.01, 0.33, null]}, "conductivity_mass_in_electron_masses": {"300 K": [0.2, 0.2, 0.26, null], "600 K": [0.21, 0.21, 0.26, null], "900 K": [0.22, 0.23, 0.27, null]}, "seebeck_mass_in_electron_masses": {"300 K": [0.19, 0.19, 0.21, null], "600 K": [0.19, 0.19, 0.21, null], "900 K": [0.2, 0.2, 0.22, null]}, "highest_power_factor_over_relaxation_time_1e10_W_per_m_K2_s": {"300 K": 1.7, "600 K": 4.8, "900 K": 8.5}, "doping_at_that_power_factor_per_cm3": {"300 K": 7e+18, "600 K": 2e+19, "900 K": 4e+19}, "seebeck_coefficient_at_that_power_factor_microvolt_per_K": {"300 K": -133, "600 K": -137, "900 K": -136}, "gap_of_these_bands_eV": 1.7}, "structure": {"cell": {"a": 13.061, "b": 5.675, "c": 5.685, "beta": 115.06}, "sites": [["Ag", "4c", 0.2498, 0, 0.2875], ["Cd", "2a", 0, 0.5184, 0], ["Si", "2b", 0, 0.0255, 0.5], ["Se", "4c", 0.1207, 0.7959, 0.8344], ["S", "4c", 0.1065, 0.2337, 0.3819]], "relaxed_in": "r²SCAN", "starting_structure": "a calculated one from the Open Quantum Materials Database"}, "ground_state": {"method": "r²SCAN", "program": "dft", "energy_above_hull_meV_per_atom": 33, "magnetic_order": "none"}, "notes_on_the_results": {"notes": ["The bands are r²SCAN's, corrected by a fit to HSE06's own levels at 50 k-points. Near the edges the fit misses a point that is left out of it by about 3 meV, on average.", "The bands have a gap of 1.70 eV, against a gap of 1.08 eV in r²SCAN with spin–orbit coupling.", "Within 0.3 eV of their bottom, the conduction bands have minima at Γ (one valley).", "The undoped values hang on the gap, and the coefficient above all on the assumption that electrons and holes have the same relaxation time. At 900 K they hold only for a perfect crystal, since a real one's defects can outnumber so few carriers. At 900 K the coefficient can be tens of μV/K off, since the sums count no state over 18 kT from the Fermi level. At 300 and 600 K the gap is too wide for the sums to give them.", "A null Seebeck coefficient at one doping is where the Fermi level would lie over 0.5 eV beyond the gap, which wasn't calculated."]}, "run_times": {"this_property": ["r²SCAN+SOC single point with band energies, 8 runs (8 atoms, 48 k-points): from 10 s (bands at 7 k-points) to 37 s (bands at 127 k-points) on 16 vCPUs (AMD EPYC), summing to 2.6 min.", "Gaussian-process model of a hybrid's correction to the bands, 3 runs: 2 to 3 s each on 4 vCPUs (AMD EPYC), summing to 7 s.", "HSE06+SOC single point with band energies, 2 runs (8 atoms, 16 k-points, light settings): 2.1 min (bands at 19 k-points) and 2.4 min (bands at 24 k-points) on 16 vCPUs (AMD EPYC).", "BoltzTraP2, band interpolation and Boltzmann transport (8 atoms, 8 bands, 339 irreducible k-points): 22 s on 4 vCPUs (AMD EPYC).", "BoltzTraP2, band interpolation and search for valleys (8 atoms, 8 bands, 339 irreducible k-points): 21 s on 4 vCPUs (AMD EPYC).", "Together these used 1.9 vCPU-hours."]}}